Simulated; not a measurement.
{"series": "Mg through openings in monolayer 1T-HfSe₂", "what_changes": "the opening", "about": "These values are gathered from the members' own records, and the series may have further members that aren't given here. A pair of members is compared in the methods that have both. The methods disagree on it if two put it in opposite orders, each by more than any stated margin, and it's otherwise too close to tell if one is within that margin. Signs are counted likewise. A percentage is null where the mean size is within the margin. Agreement between methods doesn't show that they're right.", "quantities": [{"quantity": "the barrier for one neutral atom to pass through, from where it lands on the upper face (0 where it falls into the opening; a low one can hide a deep trap, as it leaves out the energy to get away), in eV", "methods_and_checks": ["Plane-wave PAW DFT in our DFT code, on a neutral, free-standing sheet. r²SCAN+rVV10 (in TaS₂ and NbS₂, rev-vdW-DF2) relaxed the minima and paths, which the learned potential PET-MAD-S 1.6 proposed, and the other functionals are single points at its structures. The barriers are unchecked, as we found no measured one for a metal's passage through a known opening. Against related measurements, mostly on supported sheets or bulk crystals, r²SCAN+rVV10 missed two of our marks. Taking a top under the free atom's energy plus 0.3 eV as passable, it gave 4 of 5 reported outcomes (3 of them inferred with DFT's help), but not the only one that was blocked, Au at bilayer silica. For K on graphene it gave a binding 46% (0.46 eV) stronger, and a height just over 7% lower, than those on graphite, against marks of 25% and 7%. It met our marks on 6 bond lengths in graphene's holes (1.2% off on average; 4 are EXAFS fits of N-doped carbon powders) and on adatoms' sites and magnetism (5 of 6 right, but not Co's site). The search can miss a lower path or minimum. A second one, with other random starts and twice the effort, moved 5 of 58 random cases' barriers by over 0.1 eV: one down by 0.4 eV (53%), and four up by 8 to 14%. Another learned potential led DFT to a barrier over 0.1 eV lower in 2 of 27 (by 4 to 5%), and to such a deeper minimum in 1 of 28 (by 7% of its binding). Cells about twice as large moved 10 barriers by 0.05 eV on average (1.5% of their mean, but 45% of the smallest), and their binding energies by up to 7%, though the cases that depend most on the k-mesh weren't among them. In 4 cases VASP, on the same structures, differed by up to 0.02 eV in the barrier (at most 8%) and up to 0.13 eV in the binding energy (29% of that one)."], "members": [{"member": "no defect", "note": "The finer k-mesh moved r²SCAN+rVV10's binding energy from 1.57 to 1.30 eV, so it probably depends on the cell's size too. On that mesh the guest leaves a band partly filled, which at this coverage costs an energy that a lone atom wouldn't pay. The finer k-mesh moved r²SCAN+rVV10's barrier from 2.70 to 3.23 eV, so it probably depends on the cell's size too. On that mesh the guest leaves a band partly filled, which at this coverage costs an energy that a lone atom wouldn't pay.", "r²SCAN+rVV10": 3.23, "HSE06+rVV10": 3.14, "rev-vdW-DF2": 2.76, "RPBE": 2.61}, {"member": "one Se vacancy in the upper face", "note": "The finer k-mesh moved r²SCAN+rVV10's barrier from 2.34 to 2.69 eV, so it probably depends on the cell's size too. On that mesh the guest leaves a band partly filled, which at this coverage costs an energy that a lone atom wouldn't pay.", "r²SCAN+rVV10": 2.69, "HSE06+rVV10": 2.76, "rev-vdW-DF2": 2.38, "RPBE": 2.4}, {"member": "two Se vacancies, one in each face and as close as they can be", "r²SCAN+rVV10": 1.22, "HSE06+rVV10": 1.2, "rev-vdW-DF2": 1.01, "RPBE": 1.26}], "agreement": {"margin": 0.1, "all methods": {"on_each_member's_sign": {"agree": 3, "disagree": 0}, "on_each_pair's_order": {"agree": 3, "disagree": 0}}, "HSE06+rVV10 against r²SCAN+rVV10": {"on_each_member's_sign": {"agree": 3, "disagree": 0}, "on_each_pair's_order": {"agree": 3, "disagree": 0}, "mean_difference": -0.0133, "mean_absolute_difference_as_percent_of_the_mean_size": 2.5, "mean_absolute_difference_in_changes_between_members_as_percent_of_their_mean_size": 8.0}, "rev-vdW-DF2 against r²SCAN+rVV10": {"on_each_member's_sign": {"agree": 3, "disagree": 0}, "on_each_pair's_order": {"agree": 3, "disagree": 0}, "mean_difference": -0.33, "mean_absolute_difference_as_percent_of_the_mean_size": 13.9, "mean_absolute_difference_in_changes_between_members_as_percent_of_their_mean_size": 12.9}, "RPBE against r²SCAN+rVV10": {"on_each_member's_sign": {"agree": 3, "disagree": 0}, "on_each_pair's_order": {"agree": 3, "disagree": 0}, "mean_difference": -0.29, "mean_absolute_difference_as_percent_of_the_mean_size": 13.3, "mean_absolute_difference_in_changes_between_members_as_percent_of_their_mean_size": 32.8}}}, {"quantity": "the atom's binding energy in the deepest minimum that was found at the opening with the sheet's atoms in their places, from the free atom (positive where it binds), in eV", "methods_and_checks": ["Plane-wave PAW DFT in our DFT code, on a neutral, free-standing sheet. r²SCAN+rVV10 (in TaS₂ and NbS₂, rev-vdW-DF2) relaxed the minima and paths, which the learned potential PET-MAD-S 1.6 proposed, and the other functionals are single points at its structures. The barriers are unchecked, as we found no measured one for a metal's passage through a known opening. Against related measurements, mostly on supported sheets or bulk crystals, r²SCAN+rVV10 missed two of our marks. Taking a top under the free atom's energy plus 0.3 eV as passable, it gave 4 of 5 reported outcomes (3 of them inferred with DFT's help), but not the only one that was blocked, Au at bilayer silica. For K on graphene it gave a binding 46% (0.46 eV) stronger, and a height just over 7% lower, than those on graphite, against marks of 25% and 7%. It met our marks on 6 bond lengths in graphene's holes (1.2% off on average; 4 are EXAFS fits of N-doped carbon powders) and on adatoms' sites and magnetism (5 of 6 right, but not Co's site). The search can miss a lower path or minimum. A second one, with other random starts and twice the effort, moved 5 of 58 random cases' barriers by over 0.1 eV: one down by 0.4 eV (53%), and four up by 8 to 14%. Another learned potential led DFT to a barrier over 0.1 eV lower in 2 of 27 (by 4 to 5%), and to such a deeper minimum in 1 of 28 (by 7% of its binding). Cells about twice as large moved 10 barriers by 0.05 eV on average (1.5% of their mean, but 45% of the smallest), and their binding energies by up to 7%, though the cases that depend most on the k-mesh weren't among them. In 4 cases VASP, on the same structures, differed by up to 0.02 eV in the barrier (at most 8%) and up to 0.13 eV in the binding energy (29% of that one)."], "members": [{"member": "no defect", "note": "The finer k-mesh moved r²SCAN+rVV10's binding energy from 1.57 to 1.30 eV, so it probably depends on the cell's size too. On that mesh the guest leaves a band partly filled, which at this coverage costs an energy that a lone atom wouldn't pay. The finer k-mesh moved r²SCAN+rVV10's barrier from 2.70 to 3.23 eV, so it probably depends on the cell's size too. On that mesh the guest leaves a band partly filled, which at this coverage costs an energy that a lone atom wouldn't pay.", "r²SCAN+rVV10": 1.3, "HSE06+rVV10": 1.08, "rev-vdW-DF2": 1.09, "RPBE": 0.79}, {"member": "one Se vacancy in the upper face", "note": "The finer k-mesh moved r²SCAN+rVV10's barrier from 2.34 to 2.69 eV, so it probably depends on the cell's size too. On that mesh the guest leaves a band partly filled, which at this coverage costs an energy that a lone atom wouldn't pay.", "r²SCAN+rVV10": 1.69, "HSE06+rVV10": 1.7, "rev-vdW-DF2": 1.38, "RPBE": 1.12}, {"member": "two Se vacancies, one in each face and as close as they can be", "r²SCAN+rVV10": 1.58, "HSE06+rVV10": 1.53, "rev-vdW-DF2": 1.38, "RPBE": 1.08}], "agreement": {"margin": 0.1, "all methods": {"on_each_member's_sign": {"agree": 3, "disagree": 0}, "on_each_pair's_order": {"agree": 2, "disagree": 0, "too_close_to_tell": 1}}, "HSE06+rVV10 against r²SCAN+rVV10": {"on_each_member's_sign": {"agree": 3, "disagree": 0}, "on_each_pair's_order": {"agree": 3, "disagree": 0}, "mean_difference": -0.0867, "mean_absolute_difference_as_percent_of_the_mean_size": 6.1, "mean_absolute_difference_in_changes_between_members_as_percent_of_their_mean_size": 59.0}, "rev-vdW-DF2 against r²SCAN+rVV10": {"on_each_member's_sign": {"agree": 3, "disagree": 0}, "on_each_pair's_order": {"agree": 2, "disagree": 0, "too_close_to_tell": 1}, "mean_difference": -0.24, "mean_absolute_difference_as_percent_of_the_mean_size": 15.8, "mean_absolute_difference_in_changes_between_members_as_percent_of_their_mean_size": 28.2}, "RPBE against r²SCAN+rVV10": {"on_each_member's_sign": {"agree": 3, "disagree": 0}, "on_each_pair's_order": {"agree": 2, "disagree": 0, "too_close_to_tell": 1}, "mean_difference": -0.527, "mean_absolute_difference_as_percent_of_the_mean_size": 34.6, "mean_absolute_difference_in_changes_between_members_as_percent_of_their_mean_size": 17.9}}}]}